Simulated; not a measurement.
{"formula": "Mg2Nb2O7", "space_group": "C2/m", "property": "surface energy and band edges", "of": {"face": "(1 1 0)", "termination": "O, with O at 0.22 Å and Mg at 0.64 Å beneath it as cut"}, "method": {"name": "r²SCAN on a slab, with HSE06 for the band edges that are marked so", "program": "dft", "known_error": "In our tests on ten faces, ionisation energies were on average 0.4 eV off in HSE06 and 0.8 in r²SCAN, and up to 1.1 and 1.7 too low (MgO), and seven faces' affinities 0.3 and 0.4 eV off on average, and up to 0.9 and 1.2; the surface energy is untested."}, "notes": ["The band edges are the crystal's own, and leave out the face's states in the gap.", "The cut breaks 14.0 Mg–O (2.14 to 2.30 Å) and 7.0 Nb–O (2.24 Å) bonds per nm², for the two new faces together.", "The slab is bare and stoichiometric. A learned potential (PET-OMat) chose its cut and starting positions, from which r²SCAN relaxed it, with its middle held. A reconstruction may have been missed.", "The remaining notes are on the crystal's structure and ground state.", "In a wide-gap oxide of Ti, V, Nb, Ta, Mo or W, the gap in r²SCAN is typically 0 to 15% below the measured edge of absorption, by our tests."], "structure": {"cell": {"a": 6.596, "b": 8.725, "c": 5.274, "beta": 102.08}, "sites": [["Mg", "4g", 0, 0.3156, 0], ["Nb", "4i", 0.2536, 0, 0.3903], ["O", "2c", 0, 0, 0.5], ["O", "4i", 0.4394, 0, 0.7283], ["O", "8j", 0.2218, 0.1759, 0.1985]], "relaxed_in": "r²SCAN", "starting_structure": "a calculated one from the Alexandria database", "slab": {"atoms": 33, "thickness_A": 15.6, "surface_cell": {"a": 5.27, "b": 5.47, "gamma": 82.7}}}, "values": {"surface_energy_J_per_m2": 0.96, "ionisation_energy_eV": 8.0, "electron_affinity_eV": 4.09, "ionisation_energy_hse06_eV": 8.76, "electron_affinity_hse06_eV": 3.78, "gap_at_face_eV": 3.46, "filled_surface_states_above_valence_top_eV": 0.44, "tensile_surface_stress_averaged_over_directions_N_per_m": 1.6, "outer_atoms_move_out_from_slab_middle_A": {"O": -0.03}}, "ground_state": {"method": "r²SCAN", "program": "dft", "energy_above_hull_meV_per_atom": 65, "magnetic_order": "none"}, "notes_on_the_results": {"notes": ["The remaining notes are on the crystal's structure and ground state.", "Another structure of this formula, one built by analogy with a form of Mg₂V₂O₇, in space group P-1, lies 20 meV per atom below the crystal."]}, "run_times": {"this_property": ["The learned potential PET-OMat, first guess at the structure, which DFT may not use (11 atoms): 11 s on 4 vCPUs (AMD EPYC).", "The learned potential PET-OMat, screening and relaxations of candidate slabs, 3 runs (at most 128 atoms): from 92 s (1 face) to 11 min (14 faces) on 16 vCPUs (AMD EPYC), summing to 15 min.", "r²SCAN relaxation in a fixed cell, 3 runs (cell with vacuum): from 15 s (22 atoms, 12 k-points, 5 steps) to 89 s (44 atoms, 9 k-points, 7 steps) on 4 vCPUs, summing to 2.1 min.", "r²SCAN single point, 6 runs: from 7 s (11 atoms, 80 k-points) to 59 s (33 atoms, 16 k-points, cell with vacuum) on 4 vCPUs (Intel Xeon), summing to 2.2 min.", "r²SCAN relaxation in a fixed cell, 3 runs (cell with vacuum): from 15 s (33 atoms, 12 k-points, 5 steps) to 34 s (66 atoms, 9 k-points, 8 steps) on 16 vCPUs (AMD EPYC), summing to 68 s.", "r²SCAN single point, 3 runs (cell with vacuum): from 10 s (33 atoms, 16 k-points) to 30 s (66 atoms, 12 k-points) on 16 vCPUs (AMD EPYC), summing to 59 s.", "r²SCAN single point, 3 runs (cell with vacuum): from 13 s (22 atoms, 9 k-points) to 28 s (44 atoms, 4 k-points) on 4 vCPUs (AMD EPYC), summing to 57 s.", "r²SCAN single point with band energies, 3 runs (cell with vacuum): from 24 s (33 atoms, 16 k-points, bands at 38 k-points) to 49 s (66 atoms, 12 k-points, bands at 20 k-points) on 16 vCPUs (AMD EPYC), summing to 1.8 min.", "r²SCAN single point with band energies, 2 runs (11 atoms, bands at 1 k-point): 5 s (36 k-points) and 7 s (48 k-points) on 4 vCPUs (AMD EPYC).", "HSE06 single point with band energies (11 atoms, 36 k-points, bands at 2 k-points): 7 s on 16 vCPUs (AMD EPYC).", "HSE06 single point, 3 runs (cell with vacuum): from 23 s (33 atoms, 6 k-points) to 54 s (44 atoms, 4 k-points) on 16 vCPUs (AMD EPYC), summing to 1.7 min.", "Together these used 5.8 vCPU-hours.", "These runs were for 3 cuts of its faces together."]}}